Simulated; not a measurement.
{"formula": "Ca2P", "space_group": "I4/mmm", "property": "orbital make-up of the electronic states", "method": {"name": "r²SCAN+rVV10, with Löwdin's projections of the states", "program": "our DFT code", "known_error": "In our tests on 61 crystals, our DFT code and VASP agreed within 0.05 eV on a centre and 1 point on a share nine times in ten, but another choice of orbitals often changes a share by 10 to 60% of itself, and typically moves a centre by 0.1 eV, or by 0.3 for an early metal's d and 0.7 for a metal's p."}, "notes": ["Our DFT code projects the states on free atoms' orbitals, made orthogonal by Löwdin's method, and our own script averages over energy, so counts and shares are approximate.", "A shell's centre is the mean energy of the middle 80% of its filled states, over all its element's atoms, and its marks are the means around their 10% and 90% points. Its count includes its share of the bonds, so a formally empty shell has one too.", "Energies are from the Fermi level, and states are counted down to −17 eV. A shell may have gaps between its marks, so its centre is a mean and needn't be a level. Weight in a distant band can pull a mark far out, and the centre too.", "Densities of states are of both spins, and are converged to about 5%, except beside narrow peaks and in dips. Those at the Fermi level are averaged over about 0.1 eV, so beside a steep edge they take in its tail.", "The empty d shell of Ca is projected on for the shares, and not for the counts.", "The d shell of Ca is wide enough to take in part of the neighbours' states, so its weight at the Fermi level can be too high."], "caution": "Some of these results are doubtful; see the notes after them.", "structure": {"cell": {"a": 4.442, "c": 15.423}, "sites": [["Ca", "4c", 0, 0.5, 0], ["Ca", "4e", 0, 0, 0.1802], ["P", "4e", 0, 0, 0.3661]], "relaxed_in": "r²SCAN+rVV10", "starting_structure": "a calculated one from the Open Quantum Materials Database"}, "values": {"filled_shells": {"P 3p": {"electrons_per_atom": 5.0, "centre_eV": -2.79, "lower_mark_eV": -3.8, "upper_mark_eV": -2.1}}, "states_at_the_fermi_level_per_eV_per_atom": 0.25, "mean_states_per_eV_per_atom_in_ranges_from_the_fermi_level": {"−1.5 to 0 eV": 0.22, "−0.3 to 0 eV": 0.26, "0 to 0.3 eV": 0.13, "0 to 1.5 eV": 0.57}, "shares_at_the_fermi_level_percent": {"Ca 3d": 52, "P 3p": 5, "the rest": 43}, "states_at_the_fermi_level_per_eV_per_atom_of_its_element": {"Ca 3d": 0.19, "P 3p": 0.038}}, "ground_state": {"method": "r²SCAN+rVV10", "program": "our DFT code", "energy_above_hull_meV_per_atom": 71, "magnetic_order": "none"}, "notes_on_the_results": {"notes": ["Within 1.5 eV of the Fermi level the density of states, per eV and atom and averaged over about 0.1 eV, is highest (1.17) at +1.35 eV. Within 1.5 eV of the Fermi level it is lowest (0.044) at the lower end of that range.", "The rest of the states lies in shells that aren't named, such as most elements' outer s, or in no orbital, as between the atoms. At the Fermi level it is so large that the named shells are a poor description. Most metals' empty p shells aren't projected on, so their neighbours' counts and shares take in part of that weight."]}, "run_times": {"this_property": ["Our DFT code, r²SCAN+rVV10 single point with density of states, 2 runs (6 atoms, 8×8×8 k-mesh, 15×15×15 k-mesh for the density of states): 13 s each on 16 vCPUs (Intel Xeon).", "Of these, the runs added for the analysis of the shells (methods run: r²SCAN+rVV10) used 3.5 vCPU-minutes.", "Of these, the runs added for the analysis of the Fermi level (methods run: r²SCAN+rVV10) used 3.5 vCPU-minutes.", "A calculation may also rest on runs that weren't added for it."]}}